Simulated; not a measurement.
{"formula": "BeO", "space_group": "P6_3mc", "property": "a dopant's or impurity's charge states, levels and formation energy", "of": {"defect": "Br on O's site"}, "series": ["Guests on O's site in BeO (P6_3mc)", "Br on O's site in different crystals"], "results": {"r²SCAN": {"method": {"name": "r²SCAN supercell at one k-point, searched from several starting structures in PBEsol, corrected for its size, and set against HSE06's band edges, with the energies of the states that are stable or nearly so from a larger supercell of 224 atoms", "program": "VASP 6.6.1 for the supercells and the alignment of the band edges, and our DFT code for the host's permittivities, gap in HSE06 and competing phases, with our own scripts for the search, the relaxations and the size correction", "known_error": "As it's run here, 16 levels of single donors were 0.12 eV from measured ones on average, or 39% of their mean depth. It gave no value for 4 more, which may be the harder ones. The tests of the method as it's run here weren't blind: the calculation, and our rules for which values count, were refined after results on those cases had been seen, though nothing was fitted to them. With earlier builds and no larger supercell, a blind test missed our pass mark on 20 donors, whose depths were 0.15 eV from measured ones on average (75% of the mean depth). Formation energies were checked only for 8 interstitial 3d metals in Si, and were 0.43 eV (16%) from measured ones on average, and mostly too low.", "formation_energies": "They are VASP's, all lowered by 0.13 eV, which is our DFT code's difference from it on single points at a charge of +1, each with its own elements. That is because VASP's PAW files here are lighter."}, "values": {"host_band_gap_in_HSE06_eV": 9.56, "stable_charges": [1, 0, -1], "transition_levels": [{"charges": "+1/0", "above_valence_band_eV": 8.38, "below_conduction_band_eV": 1.19}, {"charges": "0/-1", "above_valence_band_eV": 8.47, "below_conduction_band_eV": 1.09}], "formation_energy_with_fermi_level_at_valence_band_top_eV": {"+1": -0.17, "0": 8.2, "-1": 16.68}, "formation_energy_with_fermi_level_in_mid_gap_eV": 4.61, "growth_for_these_energies": {"favours_the_defect": "most", "chemical_potentials_from_elements_at_0_K_eV": {"Br": -1.74, "O": -5.95}, "in_equilibrium_with": ["elemental Be", "solid BeBr₂ from the Materials Project"]}, "unpaired_electrons": {"+1": 0, "0": 1, "-1": 0}, "capture_of_a_carrier": {"charge_before": 0, "captures": "hole", "zero_phonon_line_eV": 8.38, "relaxation_energy_eV": 2.47, "mean_phonon_energy_meV": 104, "huang_rhys_factor": 23.7, "classical_barrier_to_nonradiative_capture_eV": 3.52, "emission_peak_if_radiative_eV": 5.9, "emission_width_at_300_K_eV": 1.22}}, "bader_charges": {"method": "Bader's partition of r²SCAN's density in our DFT code, on VASP's structures and spins, in units of e. They are usually much smaller than formal charges.", "doubt": "For this defect, or for many in silicon, our DFT code warned of the partition, or left some electrons in basins without a nucleus. So all these charges may be far off.", "by_the_cell's_charge": {"+1": {"guest": -0.86, "atom_that_it_replaces": -1.76, "nearest_neighbours": [{"element": "Be", "count": 4, "mean_charge": 1.74, "in_the_perfect_crystal": 1.76}]}, "0": {"guest": -0.87, "atom_that_it_replaces": -1.76, "nearest_neighbours": [{"element": "Be", "count": 4, "mean_charge": 1.6, "in_the_perfect_crystal": 1.76}]}, "−1": {"guest": -0.88, "atom_that_it_replaces": -1.76, "nearest_neighbours": [{"element": "Be", "count": 4, "mean_charge": 1.72, "in_the_perfect_crystal": 1.76}]}}}, "second_code": {"method": "Our DFT code repeated the stable states in r²SCAN as single points on VASP's structures and spins, with its own PAW files and its own energies of the elements. It then searched each for a lower electronic state, with the spin free and the atoms held. The structures, the band edges, any change in a larger supercell and any hydrogen-like estimate are taken from the first calculation, so those aren't checked.", "levels_above_valence_band": {"(+1/0)": {"VASP_eV": 8.38, "dft_eV": 8.39, "difference_as_percent_of_the_gap": 0.1}, "(0/−1)": {"VASP_eV": 8.47, "dft_eV": 8.44, "difference_as_percent_of_the_gap": -0.4}}, "formation_energy_from_the_elements_in_mid_gap": {"VASP_eV": 8.96, "dft_eV": 8.82, "difference_as_percent": -1.5}, "search_by_charge": {"+1": "It found no state more than 0.05 eV lower.", "0": "It found no state more than 0.05 eV lower.", "−1": "It found no state more than 0.05 eV lower."}}, "g0w0": {"method": "Our DFT code ran G₀W₀ from r²SCAN, without spin–orbit coupling, on the host's own cell, with a k-mesh of 5×5×3, and on the defect's closed shells, with the supercell's 104 sites and one k-point. A closed shell's quasiparticle gives the level with the atoms held, and our own code corrects that for the cell's size, taking its charge as a point. VASP's energy of the relaxation that follows is added where an electron leaves, and subtracted where one arrives. A level that takes several electrons at once is the mean of its steps. These levels weren't converged in the cell's size or checked against measurements, and a d or f level can depend strongly on the functional from which G₀W₀ starts.", "host's_gap_eV": 11.27, "levels": {"(0/−1)": {"r²SCAN's_level_as_percent_of_HSE06's_gap": 89, "G₀W₀'s_level_above_its_valence_band_eV": 9.23, "as_percent_of_its_gap": 82, "steps": [{"from_charge": -1, "to_charge": 0, "G₀W₀'s_level_with_the_atoms_held_eV": 7.19, "r²SCAN's_relaxation_energy_eV": 2.14, "change_in_a_larger_supercell_eV": -0.09}]}}}}, "HSE06": {"method": {"name": "HSE06 supercell at one k-point, with the atoms relaxed from where r²SCAN left them after a search in PBEsol, and corrected for its size, with r²SCAN's changes of energy in a larger supercell of 224 atoms", "program": "Our DFT code, after the semilocal runs in VASP 6.6.1, with our own scripts for the search, the relaxations and the size correction", "known_error": "As it's run here, 19 levels of single donors were 0.10 eV from measured ones on average, or 32% of their mean depth. It gave no value for 1 more, which may be the harder ones. The tests of the method as it's run here weren't blind: the calculation, and our rules for which values count, were refined after results on those cases had been seen, though nothing was fitted to them. With an earlier build of VASP, no larger supercell and the atoms held, a blind test missed our pass mark on 20 donors, whose depths were 0.13 eV from measured ones on average (59% of the mean depth)."}, "values": {"host_band_gap_eV": 9.56, "stable_charges": [1, -1], "further_charges_may_be_stable": true, "transition_levels": [{"charges": "+1/-1", "above_valence_band_eV": 8.25, "below_conduction_band_eV": 1.32}]}}, "DD-RSH-CAM": {"method": {"name": "DD-RSH-CAM supercell at one k-point, with the atoms relaxed from where r²SCAN left them after a search in PBEsol, and corrected for its size, with r²SCAN's changes of energy in a larger supercell of 224 atoms", "program": "Our DFT code, after the semilocal runs in VASP 6.6.1, with our own scripts for the search, the relaxations and the size correction", "known_error": "As it's run here, 20 levels of single donors were 0.15 eV from measured ones on average, or 50% of their mean depth, and mostly too deep. The tests of the method as it's run here weren't blind: the calculation, and our rules for which values count, were refined after results on those cases had been seen, though nothing was fitted to them. With an earlier build of VASP, no larger supercell and the atoms held, a blind test missed our pass mark on 17 donors, whose depths were 0.19 eV from measured ones on average (79% of the mean depth)."}, "values": {"host_band_gap_eV": 11.66, "stable_charges": [1, -1], "further_charges_may_be_stable": true, "transition_levels": [{"charges": "+1/-1", "above_valence_band_eV": 9.76, "below_conduction_band_eV": 1.9}]}}}, "formation_energy_from_the_elements_in_mid_gap": {"about": "The guest comes from its element at 0 K, and any atom that it replaces returns to its own, so no compound limits their chemical potentials. The Fermi level is in the middle of HSE06's gap, and each method has its own lowest charge there. The elements have r²SCAN's structures and magnetic orders in each method, but for weak moments and moves worth under 0.05 eV, and any change that r²SCAN found in a larger supercell is added in each. Unless it's noted otherwise, the r²SCAN and rev-vdW-DF2 values are VASP's, shifted by our DFT code's difference from it on single points in r²SCAN. The HSE06 value comes from the same code and supercells as its levels, with no dispersion forces. The rev-vdW-DF2 value comes from single points in VASP on r²SCAN's structures and spins, at each charge within 0.5 eV of the lowest in r²SCAN. HSE06's and rev-vdW-DF2's formation energies haven't been checked against measurements.", "r²SCAN": {"program": "VASP, shifted towards our DFT code", "charge": 1, "energy_eV": 8.82}, "HSE06": {"program": "our DFT code", "charge": 1, "energy_eV": 8.52, "by_charge_with_fermi_level_at_valence_band_top_eV": {"+1": 3.74, "−1": 20.23}}, "rev-vdW-DF2": {"program": "VASP, shifted towards our DFT code", "charge": 1, "energy_eV": 8.86}, "agreement": {"on_the_sign": "they agree", "spread_eV": 0.34, "spread_as_percent_of_the_mean_size": 4}}, "explaining_quantities": {"about": "These are for the first supercell, and the charges that came out stable, except those whose energy is only an estimate. Each functional relaxes from the last one's structure, and stops once it's predicted to gain under 8 meV more (16 in r²SCAN, after its first step), so distances may be a few hundredths of an Å off its own minimum, or still the last one's. One k-point can split bonds that should be equal, by as much as 6% for a soft centre in a narrow gap, and so a splitting of that size doesn't show a real distortion. A guest's move off its site may be false too. Orbitals are Kohn–Sham ones at the supercell's one k-point, which misses the band edges, and count from that functional's own valence-band top with no correction for the cell's charge, so they aren't transition levels. The nearest atoms needn't all be bonded.", "host_band_edges_on_r²SCAN's_structure_with_the_mean_potentials_aligned": {"r²SCAN": {"valence_band_top_eV": 0.0, "conduction_band_bottom_eV": 8.57}, "HSE06": {"valence_band_top_eV": -0.89, "conduction_band_bottom_eV": 8.67}}, "host_static_permittivity_in_r²SCAN_principal_values": [6.7, 6.7, 7.5], "r²SCAN": {"moments_and_shares": "within VASP's atomic spheres", "nearest_atoms_of_the_replaced_atom_Å": {"Be": [1.64, 1.64, 1.64, 1.65]}, "by_charge": {"+1": {"no_atom_moved_in_this_functional": true, "nearest_atoms_Å": {"Be": [2.05, 2.06, 2.05, 2.1]}, "guest_off_its_site_Å": 0.06, "largest_move_of_a_host_atom_Å": 0.5, "the_cell's_moment_μB": 0, "highest_filled_orbital": {"eV": 0.01, "percent_on_the_guest": 24}, "lowest_empty_orbital": {"eV": 8.93, "percent_on_the_guest": 2}}, "0": {"nearest_atoms_Å": {"Be": [2.09, 2.23]}, "guest_off_its_site_Å": 0.06, "largest_move_of_a_host_atom_Å": 0.63, "the_cell's_moment_μB": 1, "moment_on_the_guest_μB": 0.0, "highest_filled_orbital": {"eV": 6.31, "percent_on_the_guest": 1}, "lowest_empty_orbital": {"eV": 8.86, "percent_on_the_guest": 2}}, "-1": {"nearest_atoms_Å": {"Be": [2.09, 2.24]}, "guest_off_its_site_Å": 0.06, "largest_move_of_a_host_atom_Å": 0.65, "the_cell's_moment_μB": 0, "highest_filled_orbital": {"eV": 6.17, "percent_on_the_guest": 1}, "lowest_empty_orbital": {"eV": 9.12, "percent_on_the_guest": 1}}}}, "HSE06": {"moments_and_shares": "Hirshfeld's and Voronoi's, in our DFT code", "nearest_atoms_of_the_replaced_atom_Å": {"Be": [1.64, 1.64, 1.64, 1.65]}, "by_charge": {"+1": {"nearest_atoms_Å": {"Be": [2.05, 2.05, 2.05, 2.12]}, "guest_off_its_site_Å": 0.04, "largest_move_of_a_host_atom_Å": 0.51, "the_cell's_moment_μB": 0, "highest_filled_orbital": {"eV": 0.09, "percent_on_the_guest": 29}, "lowest_empty_orbital": {"eV": 9.93, "percent_on_the_guest": 1}}, "-1": {"nearest_atoms_Å": {"Be": [2.09, 2.22]}, "guest_off_its_site_Å": 0.06, "largest_move_of_a_host_atom_Å": 0.63, "the_cell's_moment_μB": 0, "highest_filled_orbital": {"eV": 6.44, "percent_on_the_guest": 1}, "lowest_empty_orbital": {"eV": 10.1, "percent_on_the_guest": 1}}}}, "DD-RSH-CAM": {"moments_and_shares": "Hirshfeld's and Voronoi's, in our DFT code", "nearest_atoms_of_the_replaced_atom_Å": {"Be": [1.64, 1.64, 1.64, 1.65]}, "by_charge": {"+1": {"nearest_atoms_Å": {"Be": [2.06, 2.05, 2.06, 2.12]}, "guest_off_its_site_Å": 0.05, "largest_move_of_a_host_atom_Å": 0.52, "the_cell's_moment_μB": 0, "highest_filled_orbital": {"eV": 0.26, "percent_on_the_guest": 35}, "lowest_empty_orbital": {"eV": 12.11, "percent_on_the_guest": 1}}, "-1": {"nearest_atoms_Å": {"Be": [2.05, 2.1, 2.22]}, "guest_off_its_site_Å": 0.06, "largest_move_of_a_host_atom_Å": 0.62, "the_cell's_moment_μB": 0, "highest_filled_orbital": {"eV": 6.99, "percent_on_the_guest": 1}, "lowest_empty_orbital": {"eV": 12.27, "percent_on_the_guest": 1}}}}}, "structure": {"host": {"relaxed_in": "r²SCAN", "relaxed_by": "our DFT code", "cell": {"a": 2.691, "c": 4.371}, "sites": [["Be", "2b", "1/3", "2/3", 0], ["O", "2b", "1/3", "2/3", 0.3777]], "starting_structure": "a measured one from the Crystallography Open Database"}, "defect_in_r²SCAN": {"supercell_vectors_Å": [[6.727, 6.991, 0.0], [-2.691, 9.321, 0.0], [4.036, 2.33, 8.741]], "the_16_nearest_atoms_from_the_guest_by_charge_Å": {"+1": [["Be", -1.67, -0.96, 0.72], ["Be", 1.66, -0.97, 0.73], ["Be", 0.0, 1.92, 0.72], ["Be", 0.0, 0.0, -2.1], ["O", -1.39, -0.8, -2.21], ["O", 0.0, 1.6, -2.22], ["O", 1.39, -0.81, -2.22], ["O", 1.37, 2.39, 0.06], ["O", 1.39, -2.39, 0.06], ["O", -2.76, 0.0, 0.06], ["O", 2.76, -0.02, 0.06], ["O", -1.37, 2.41, 0.06], ["O", -1.4, -2.38, 0.06], ["Be", 0.0, 0.0, 2.78], ["O", -1.39, -0.8, 2.29], ["O", 0.0, 1.6, 2.29]], "0": [["Be", 0.03, 1.93, 0.68], ["Be", 1.69, -0.91, 0.68], ["Be", 0.04, 0.03, -2.09], ["Be", -1.83, -1.03, 0.74], ["O", -1.29, -2.38, -0.05], ["O", -2.72, 0.12, -0.05], ["O", -1.35, -0.76, -2.26], ["Be", 0.04, 0.04, 2.75], ["O", -1.33, -0.74, 2.3], ["O", 1.46, -2.35, 0.02], ["O", 1.43, -0.76, -2.25], ["O", 0.03, 1.63, -2.25], ["O", 1.44, -0.77, 2.26], ["O", 1.39, 2.41, 0.02], ["O", -1.32, 2.46, 0.02], ["O", 0.04, 1.65, 2.25]], "-1": [["Be", 0.03, 1.92, 0.66], ["Be", 1.7, -0.92, 0.67], ["Be", 0.04, 0.03, -2.09], ["Be", -1.83, -1.04, 0.76], ["O", -1.23, -2.39, -0.08], ["O", -2.7, 0.17, -0.08], ["O", -1.28, -0.72, 2.32], ["O", -1.35, -0.76, -2.28], ["Be", 0.06, 0.05, 2.76], ["O", 1.46, -2.35, 0.01], ["O", 1.38, 2.4, 0.01], ["O", 1.44, -0.76, -2.25], ["O", 1.44, -0.77, 2.25], ["O", 0.03, 1.63, -2.26], ["O", -1.31, 2.46, 0.01], ["O", 0.05, 1.66, 2.25]]}}}, "notes": {"on all the methods": ["Charges from +1 to −1 were calculated, in a supercell of 104 atoms whose images lie 9.7 Å apart. There, at one mean-value k-point, away from Γ, VASP relaxed 40 defect structures with PBEsol, and then, with r²SCAN, the best at each charge that the defect held. A relaxation stops, often at its first step in the second functional, once it is predicted to gain under 4 meV more in the first or 8 meV in the second (16 after its first step), and that gain is counted. One that runs out of steps may have up to 50 meV left. The size correction (after Kumagai and Oba) uses a static permittivity of 6.7 to 7.5 by axis. Of the structures in PBEsol, 28 began from random distortions, at charges of +1, 0 and −1. Where PBEsol left other forms near the best there, the lowest few were relaxed in r²SCAN too. That stage found no clearly lower state that is counted.", "Only the nearest neighbours are listed, so longer bonds may be left out.", "Every value leaves out spin–orbit coupling, which in r²SCAN hardly changes the host's gap.", "The host was relaxed with its symmetry kept. On a coarser k-mesh that both codes took, VASP's gap with the supercell's PAW files differs from our DFT code's in HSE06 by +0.000 eV (+0.0%), and in DD-RSH-CAM by −0.006 eV (−0.1%).", "DD-RSH-CAM's share of exact exchange comes from the electronic permittivity in r²SCAN, and wasn't made self-consistent. Fitted to the screening in the random-phase approximation on r²SCAN's bands, its inverse range is 1.55 Å⁻¹.", "The search can still miss a lower structure. In 91 settled defects of a random sample, twelve further random starting structures at each charge that they held lowered the least energy at some Fermi level by over 0.1 eV in 11, in r²SCAN's first supercell. The median of those falls was 0.4 eV (17% of the gap), and the largest 1.9 eV. Counting unstable charges too, 27 of 424 states fell by over 0.1 eV. This record's values include no such further random structures.", "To scale any error here, 0.1 eV is 1% of this crystal's gap in HSE06. The tests and other runs of ours that the methods' notes cite mostly used earlier builds of the programs."], "on r²SCAN": ["Aligned by the mean electrostatic potential, HSE06's valence-band top lies 0.89 eV below r²SCAN's, and its conduction-band bottom 0.10 eV above r²SCAN's, whose gap is 8.57 eV with the supercell's settings. Unless it is said below, a deep level stays put while those edges move, so its depth changes by that edge's shift.", "With r²SCAN, VASP also relaxed the states that are stable or nearly so in a larger supercell, of 224 atoms whose images lie 12.5 Å apart, and corrected them likewise. That changed their energies by −0.11 eV at +1, −0.11 eV at 0 and −0.20 eV at −1. The results include those changes, while the structures and the relaxation that follows a capture are the first cell's. Any other charge takes the change of the nearest one that was repeated. Counting from the valence-band top, the first cell alone gave (+1/0) at 8.38 eV; (0/−1) at 8.57 eV. A still larger cell might move the formation energy by up to as much again, either way.", "At a charge of +1, it has 4 Be at 2.05 to 2.10 Å, where O had 4 Be at 1.64 Å.", "At a charge of 0 the defect can capture a hole from the valence-band top, which frees 8.38 eV. The atoms then move, by 1.6 amu^½ Å in mass-weighted distance, and give 2.47 eV to phonons, so the emission peaks at 5.90 eV. Of that relaxation, 0.38 eV is the correction for the cell's size, mostly for the ions' polarisation beyond it. The motion and its forces are only those within the cell. By the forces that set off that motion, the phonons' mean energy is 104 meV, and so the Huang–Rhys factor is 24. That makes the band 1.20 eV wide at half its height in the cold, and 1.22 eV at 300 K. The two states' parabolas cross 3.5 eV up, which is the classical barrier to capture without light. Any error in HSE06's gap passes into these energies. Stiff modes rule the phonons' mean energy, so the Huang–Rhys factor is a lower bound. The hole is taken from its band's edge, though by this method it first traps itself in this crystal, by 0.62 eV, which would lower the zero-phonon line by as much. In our tests of an earlier version of this method in GaN, emission peaks were 0.15 to 0.9 eV too low, or 4 to 26% of its gap.", "Br₂ and O₂ are taken as no richer than at 1000 K and 1 bar, and all else is at 0 K. With the Fermi level less than 0.17 eV above the valence-band top its energy is below zero, so it would form until it had pushed the Fermi level back.", "The supercell's shape and volume were held, and the strain around this Br reaches its images, so the formation energies may be too high or too low.", "The charge 0 is stable by only 0.05 eV, which is within this method's error, so it may not be stable at all. HSE06 often makes so wide a gap too narrow, by a few tenths of an eV or, in the widest, by over 2 eV, so levels may lie further from one edge or both than is given, and one just inside the true gap may be missed. The edges' error also passes into the formation energies of charged states, and of those with a shallow or localised carrier.", "The chemical potentials rest on energies at 0 K in r²SCAN, by our DFT code, of the elements, the host and any competing phases, each relaxed within its symmetry and searched for lower magnetic states in small cells. Those phases were picked from lists of known and predicted crystals by earlier calculations and learned potentials' estimates, so one may have been missed. Unmeasured cells that seem to be only the host with a little of the guest weren't counted.", "Between the charges +1 and 0 this Br's Bader charge changes by only 0.01 e, so the carriers that make that difference probably lie mostly on the host's atoms.", "Between the charges 0 and −1 this Br's Bader charge changes by only 0.01 e, so the carriers that make that difference probably lie mostly on the host's atoms."], "on HSE06": ["Our DFT code then relaxed the perfect cell and three of the defect's structures in HSE06, on the same lattice. The perfect cell's atoms hardly moved. The valence-band top and the gap of 9.56 eV are HSE06's by our DFT code for the crystal's own cell, whose atoms were relaxed likewise, but on a k-mesh and with its symmetry kept. That hardly changed the gap.", "At each structure's end our DFT code searched for a lower electronic state, with the net spin free. The atoms were held in that search, so it can miss a state that is lower only once they have moved. For the states that count it found none more than 0.03 eV lower.", "With r²SCAN, VASP also relaxed the states that are stable or nearly so in a larger supercell, of 224 atoms whose images lie 12.5 Å apart, and corrected them likewise. That changed their energies by −0.11 eV at +1, −0.11 eV at 0 and −0.20 eV at −1. HSE06 wasn't run in that cell, and its energies at those charges are given the same changes. Any other charge takes the change of the nearest one that was repeated.", "As the Fermi level rises through the gap, the defect's charge goes from +1 to −1. (+1/−1) lies 8.25 eV above the valence-band top and 1.32 eV below the conduction-band bottom. It takes more than one electron at once, but there the charge 0 lies 0.08 eV higher, so near that a negative U isn't shown.", "Counting from the valence-band top, the study from r²SCAN's energies, in the same gap, has (+1/0) at 8.38 eV; (0/−1) at 8.47 eV.", "At a charge of +1, it has 4 Be at 2.05 to 2.12 Å, where O had 4 Be at 1.64 Å.", "The defect's own relaxation in HSE06 gained 0.00 eV at +1, 0.01 eV at 0 and 0.02 eV at −1.", "The following capture's numbers are only for information, and aren't settled, since one of its two states isn't counted as stable. At a charge of −1 the defect can capture a hole from the valence-band top, which frees 8.17 eV. The atoms then move, by 1.5 amu^½ Å in mass-weighted distance, and give 2.08 eV to phonons, so the emission peaks at 6.09 eV. Of that relaxation, 0.39 eV is the correction for the cell's size, mostly for the ions' polarisation beyond it. The motion and its forces are only those within the cell. By the forces that set off that motion, the phonons' mean energy is 111 meV, and so the Huang–Rhys factor is 19. That makes the band 1.13 eV wide at half its height in the cold, and 1.15 eV at 300 K. The two states' parabolas cross 4.5 eV up, which is the classical barrier to capture without light. Any error in HSE06's gap passes into these energies. This capture is at the level (0/−1), 8.17 eV above the valence-band top and 1.40 eV below the conduction-band bottom. That isn't among the levels above, since the state at a charge of 0 misses being stable by 0.08 eV where it comes nearest.", "HSE06 often makes so wide a gap too narrow, by a few tenths of an eV or, in the widest, by over 2 eV, so levels may lie further from one edge or both than is given, and one just inside the true gap may be missed."], "on DD-RSH-CAM": ["Our DFT code then relaxed the perfect cell and three of the defect's structures in DD-RSH-CAM, on the same lattice. The perfect cell's atoms hardly moved. The valence-band top and the gap of 11.66 eV are DD-RSH-CAM's by our DFT code for the crystal's own cell, whose atoms were relaxed likewise, but on a k-mesh and with its symmetry kept. That narrowed the gap by 0.01 eV. DD-RSH-CAM's share of exact exchange falls from 100% at short range to 34% at long range, which is the inverse of the crystal's electronic permittivity, and is half way between at 0.3 Å.", "At each structure's end our DFT code searched for a lower electronic state, with the net spin free. The atoms were held in that search, so it can miss a state that is lower only once they have moved. For the states that count it found none more than 0.03 eV lower.", "With r²SCAN, VASP also relaxed the states that are stable or nearly so in a larger supercell, of 224 atoms whose images lie 12.5 Å apart, and corrected them likewise. That changed their energies by −0.11 eV at +1, −0.11 eV at 0 and −0.20 eV at −1. DD-RSH-CAM wasn't run in that cell, and its energies at those charges are given the same changes. Any other charge takes the change of the nearest one that was repeated.", "As the Fermi level rises through the gap, the defect's charge goes from +1 to −1. (+1/−1) lies 9.76 eV above the valence-band top and 1.90 eV below the conduction-band bottom. It takes more than one electron at once, but there the charge 0 lies 0.10 eV higher, so near that a negative U isn't shown.", "Counting from the valence-band top, the study from r²SCAN's energies, in HSE06's gap of 9.6 eV, has (+1/0) at 8.38 eV; (0/−1) at 8.47 eV. That puts (+1/0) 1.19 eV and (0/−1) 1.09 eV below HSE06's conduction-band bottom.", "At a charge of +1, it has 4 Be at 2.05 to 2.12 Å, where O had 4 Be at 1.64 Å.", "The defect's own relaxation in DD-RSH-CAM gained 0.01 eV at +1, 0.01 eV at 0 and 0.04 eV at −1.", "The following capture's numbers are only for information, and aren't settled, since one of its two states isn't counted as stable. At a charge of −1 the defect can capture a hole from the valence-band top, which frees 9.67 eV. The atoms then move, by 1.5 amu^½ Å in mass-weighted distance, and give 2.18 eV to phonons, so the emission peaks at 7.48 eV. Of that relaxation, 0.39 eV is the correction for the cell's size, mostly for the ions' polarisation beyond it. The motion and its forces are only those within the cell. By the forces that set off that motion, the phonons' mean energy is 114 meV, and so the Huang–Rhys factor is 19. That makes the band 1.17 eV wide at half its height in the cold, and 1.19 eV at 300 K. The two states' parabolas cross 6.4 eV up, which is the classical barrier to capture without light. Any error in DD-RSH-CAM's gap passes into these energies. This capture is at the level (0/−1), 9.67 eV above the valence-band top and 2.00 eV below the conduction-band bottom. That isn't among the levels above, since the state at a charge of 0 misses being stable by 0.10 eV where it comes nearest. In that state, with one unpaired electron and 45% of the atoms' spin on three Be, it has 4 Be at 2.05 to 2.22 Å, where O had 4 Be at 1.64 Å.", "In our tests on oxides of Zn, Cd or main-group metals, DD-RSH-CAM's gap was usually wider than the measured one, in nine of them by 0.7 eV on average. So this gap may be too wide, and levels may lie nearer one edge or both than is given."]}, "run_times": ["HSE06 single point, with a search for lower states, in our DFT code, 2 runs (104 atoms): 123 to 541 s each on 8 vCPUs (AMD EPYC, Intel Xeon).", "HSE06 relaxation, with a search for lower states, in our DFT code, 4 runs (104 atoms): 61 to 721 s each on 8 vCPUs (AMD EPYC, Intel Xeon).", "HSE06 band edges of the host in our DFT code, 2 runs (4 atoms): 5 to 6 s each on 16 vCPUs (AMD EPYC).", "HSE06 relaxation of the host's own cell in our DFT code (4 atoms): 7 s on 8 vCPUs (AMD EPYC).", "DD-RSH-CAM single point, with a search for lower states, in our DFT code, 2 runs (104 atoms): 230 to 667 s each on 8 vCPUs (AMD EPYC, Intel Xeon).", "DD-RSH-CAM relaxation, with a search for lower states, in our DFT code, 4 runs (104 atoms): 119 to 2,130 s each on 8 vCPUs (AMD EPYC, Intel Xeon).", "DD-RSH-CAM band edges of the host in our DFT code (4 atoms): 6 s on 16 vCPUs (AMD EPYC).", "DD-RSH-CAM relaxation of the host's own cell in our DFT code (4 atoms): 14 s on 8 vCPUs (AMD EPYC).", "DD-RSH-CAM band edges of the host in our DFT code (4 atoms): 28 s on 8 vCPUs (Intel Xeon).", "HSE06 single point of a reference in our DFT code, 2 runs (2 to 4 atoms): 10 to 15 s each on 8 vCPUs (AMD EPYC).", "r²SCAN single point, with a search for lower states, in our DFT code, 4 runs (104 atoms): 32 to 108 s each on 8 vCPUs (AMD EPYC, Intel Xeon).", "r²SCAN single point of a reference in our DFT code, 2 runs (2 to 4 atoms): 4 to 9 s each on 8 vCPUs (AMD EPYC, Intel Xeon).", "G₀W₀ of the host in our DFT code (4 atoms): 12 s on 16 vCPUs (Intel Xeon).", "G₀W₀ of a doped supercell in our DFT code (104 atoms): 42 s on 16 vCPUs (Intel Xeon)."]}